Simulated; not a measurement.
{"formula": "InNbB2O6", "space_group": "Pmn2_1", "property": "spin–orbit splittings at the band edges", "method": {"name": "r²SCAN with spin–orbit coupling", "program": "dft", "known_error": "In our tests on 11 semiconductors with no atom heavier than tellurium, r²SCAN's split-off energies were typically 5% under the measured ones (in Carrier and Wei, arXiv:cond-mat/0403409), while its gaps are usually too narrow, and its spin splittings have had only one test against measurement (Sakano et al., arXiv:1205.3005)."}, "notes": ["The bands, and so the gap, were made self-consistent with spin–orbit coupling, with no atom moved.", "Coordinates of k are in the reciprocal axes of the conventional cell.", "The remaining notes are on the crystal's structure and ground state.", "The gap in r²SCAN is typically 20 to 30% too narrow, by our tests."], "values": {"r²SCAN_gap_without_the_coupling_eV": 2.66, "r²SCAN_gap_with_the_coupling_eV": 2.65, "valence_top_at": "zone-boundary point k = (0, 0.5, 0)", "conduction_bottom_at": "zone-boundary point k = (0, 0.5, 0)", "valence_spin_splitting_meV": 0, "valence_spin_splitting_coefficient_α_eV_Å": "under 0.05", "conduction_spin_splitting_meV": 0, "conduction_spin_splitting_coefficient_α_eV_Å": "under 0.05"}, "structure": {"cell": {"a": 7.544, "b": 3.966, "c": 9.432}, "sites": [["In", "2a", 0, 0.1335, 0], ["Nb", "2a", 0, 0.6795, 0.3902], ["B", "4b", 0.1652, 0.471, 0.6785], ["O", "2a", 0, 0.1303, 0.3936], ["O", "2a", 0, 0.4117, 0.7413], ["O", "4b", 0.1799, 0.6187, 0.5497], ["O", "4b", 0.1912, 0.6289, 0.2532]], "relaxed_in": "r²SCAN", "starting_structure": "a calculated one from the Open Quantum Materials Database"}, "ground_state": {"method": "r²SCAN", "program": "dft", "energy_above_hull_meV_per_atom": 55, "magnetic_order": "none"}, "notes_on_the_results": {"notes": ["Without the coupling, neither edge is a threefold level that lies clear of the other bands, so no split-off energy is given.", "Spins at the valence edge: the band's two branches lie within 1 meV of each other. Near the zone-boundary point k = (0, 0.5, 0) they have no splitting that is linear in k, or one with a coefficient under 0.05 eV Å. The fit gives about 0.006, which is too small to be resolved here.", "Spins at the conduction edge: the band's two branches lie within 1 meV of each other. Near the zone-boundary point k = (0, 0.5, 0) they have no splitting that is linear in k, or one with a coefficient under 0.05 eV Å. The fit gives about 0.048, which is too small to be resolved here."]}, "run_times": {"this_property": ["r²SCAN+SOC single point with band energies (20 atoms, 36 k-points, with a search for the band edges over many further k-points): 59 s on 16 vCPUs (AMD EPYC)."]}}